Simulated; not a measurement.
{"formula": "In2Te3", "space_group": "Cc", "property": "Bader charges", "method": {"name": "r²SCAN+rVV10, with Bader's analysis of the density", "program": "our DFT code", "known_error": "In our tests on over 100 crystals, our DFT code's and VASP's mean charges of an element differed by 0.01 e in the median, and by about 0.3 e at most, in perchlorates, where our DFT code's match a calculation with all the electrons."}, "notes": ["A Bader charge is not an oxidation state: in a salt it's usually smaller, and in an alloy it also counts how the atoms share the space.", "Our own script averages the atoms' charges, and gives any maximum of the density on a bond between two like atoms of a non-metal or metalloid to those atoms.", "The values leave out spin–orbit coupling.", "The remaining notes are on the crystal's structure and ground state.", "Without spin–orbit coupling, a narrow gap in r²SCAN+rVV10 of a compound of Sb, Te, Hg or Tl can be too wide as well as too narrow.", "With spin–orbit coupling a gap in r²SCAN+rVV10 is usually too narrow, so it needn't be nearer the real one than the gap without."], "structure": {"cell": {"a": 13.137, "b": 7.614, "c": 8.373, "beta": 120.33}, "sites": [["In", "4a", 0, 0.0663, 0], ["In", "4a", 0.1612, 0.4068, 0.4978], ["Te", "4a", 0.0127, 0.4236, 0.1094], ["Te", "4a", 0.2194, 0.0806, 0.6531], ["Te", "4a", 0.3605, 0.3752, 0.1109]], "relaxed_in": "r²SCAN+rVV10", "starting_structure": "a calculated one from the Open Quantum Materials Database"}, "values": {"mean_charges_e": {"In": 0.8, "Te": -0.54}, "mean_basin_volumes_Å3": {"In": 24.5, "Te": 43.9}}, "ground_state": {"method": "r²SCAN+rVV10", "program": "our DFT code", "energy_above_hull_meV_per_atom": 7, "magnetic_order": "none"}, "notes_on_the_results": {"notes": ["The remaining notes are on the crystal's structure and ground state.", "The crystal lies 7 meV per atom above another structure of this formula, one from our own calculations in space group Cc too but with its atoms arranged differently."]}, "run_times": {"this_property": ["Our DFT code, r²SCAN+rVV10 single point with Bader charges (10 atoms, 5×5×5 k-mesh): 12 s on 16 vCPUs (AMD EPYC)."]}}